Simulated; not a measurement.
{"material": "amorphous SiO₂/largely crystalline HfO₂ with an oxide layer of 50% Al and 50% In", "family": "dipole layers between amorphous silica and largely crystalline hafnia", "design": {"dopant": "Al", "codopant": "In", "share": 50}, "added_cations_1e14_per_cm2": {"Al": 3.63, "In": 3.63}, "method": "Learned potentials made this structure. NEP89 quenched the two films, and PET-MAD relaxed them, and then, with every mass set to 25 u, melted the middle of the stack at 5000 K, held it at 3200 K for 4.5 ps, cooled it to 1400 K in 9 ps and then to 100 K, and relaxed it. r²SCAN at 500 eV (PAW, Γ point, dipole correction) then relaxed it for up to 12 steps, towards 0.12 eV/Å. Atoms tagged 0 stayed where the potentials put them, and those tagged 2 moved as one body. The undoped stacks' and crystalline oxides' values were calculated beforehand in the DFT code, with the same PAW files. A threshold shift is the vacuum step of a blank, which is the same stack with a layer of HfO₂, less this stack's.", "check_against_measurements": "This method missed its check: for six elements, differences between mean shifts were 0.32 V off, where 0.25 was allowed and predicting no change gives 0.44. That supports a large change's direction, and not its size. The other quantities are unchecked. Measured with Al alone, in other stacks: +40 mV for each 10¹⁴/cm² (Suarez-Segovia et al., IEEE Electron Device Letters), and +0.12 V for 0.56 nm of its oxide (Zheng et al., IEEE Transactions on Electron Devices, 2022). No measured shift was compared for In.", "limits": "There is no silicon channel, gate metal or fixed charge, and the layer was put at the interface by hand. The potentials have no explicit long-range electrostatics. PET-MAD's energies favour large dipoles more than r²SCAN's do, so it probably exaggerates differences between layers. The slab's free faces can set its gap. The melt's height is fixed by an assumed volume for each oxide, which the added thickness mostly repeats.", "note": "This is one small glass. Its step scatters from glass to glass by 0.6 to 1.2 V, depending on the layer, so only the mean of many is a prediction. A state's shares are as the DFT code divides it among the atoms, and another division would give other shares.", "zero_of_the_shifts": "The blank only adds HfO₂ to HfO₂, which should shift nothing, yet its vacuum step lies 0.26 ± 0.05 V from that of the stack with no layer, for an unknown cause. So the zero of these shifts is unsure by about that much, and those from the blank were mostly more negative than the measured ones.", "threshold_shift_of_all_cells_V": {"mean": 0.037, "standard_error": 0.075, "cells": 128, "mean_from_the_stack_with_no_layer": 0.302}, "r2SCAN": {"vacuum_step_hafnia_less_silica_eV": -1.397, "slab_gap_eV": 3.655, "highest_filled_state_shares": {"O": 0.95, "Si": 0.0, "Hf": 0.03, "In": 0.02, "Al": 0.01}, "lowest_empty_state_shares": {"O": 0.57, "Si": 0.03, "Hf": 0.12, "In": 0.26, "Al": 0.01}, "threshold_shift_V": -0.196, "largest_force_left_eV_per_angstrom": 0.184, "dopants": {"Al": {"effective_coordination_number": 4.09, "oxygen_bond_angstrom": 1.788, "share_of_its_oxygens_on_Si": 0.13, "share_of_its_oxygens_on_Hf": 0.8}, "In": {"effective_coordination_number": 4.72, "oxygen_bond_angstrom": 2.111, "share_of_its_oxygens_on_Si": 0.33, "share_of_its_oxygens_on_Hf": 0.72}}, "Si_O_Si_bridges": 43, "oxygens_on_one_Si": 10, "O_O_bonds": 0}, "structure_from_the_learned_potentials": {"cell_angstrom": [10.5, 10.5, 29.0], "elements": "O O O Si O O Si O O Si Si Si O O Si Si O Si O Si O Si Si Si O O Si O Si O O O Si Si O O Si O O Si O O Si O O O O O O O O O O Si O Si Si O O Si O O O O O O O O Si O O O O O O O Hf Hf Hf Hf Hf Hf O Hf O Hf O O O O Hf O Hf O O O Hf O O Hf O O O O O O Hf Hf O O O O Hf Hf O O O O O O O O O O Hf O O O O O Hf Hf Hf Hf O Hf O Hf O O O O O Hf O In O Al In O O Al O O In O Al O In O O O Al O", "tags": "10010000100000111011110111110010001010000100001011110011000110000111010121122221211111121222112222112211111121212121211121222121221122221212122111111111111111111111", "positions_angstrom": [[3.261, 2.174, 12.852], [1.394, 6.51, 7.619], [8.62, 4.161, 5.362], [0.367, 6.38, 11.213], [8.257, 10.079, 8.901], [5.277, 7.773, 5.833], [3.845, 8.242, 6.401], [9.301, 0.424, 6.8], [4.31, 6.279, 10.226], [4.896, 7.31, 9.112], [1.675, 0.043, 8.987], [8.517, 4.153, 8.49], [9.757, 8.275, 7.533], [2.667, 0.768, 7.95], [8.522, 10.057, 10.512], [7.074, 2.155, 11.171], [4.123, 0.28, 14.875], [6.628, 7.547, 6.687], [4.121, 5.796, 12.909], [4.35, 1.739, 11.772], [4.102, 2.152, 10.193], [8.823, 8.186, 12.599], [4.367, 3.67, 6.404], [3.856, 9.478, 10.958], [10.03, 10.397, 11.096], [10.177, 4.934, 11.417], [8.558, 4.649, 11.376], [1.414, 10.0, 13.01], [2.022, 5.938, 6.236], [6.277, 7.185, 8.254], [8.203, 8.583, 11.157], [3.202, 4.806, 6.27], [3.911, 0.792, 6.94], [8.727, 9.536, 7.451], [6.565, 2.554, 9.668], [3.847, 7.892, 8.005], [10.465, 0.092, 12.694], [3.892, 2.138, 5.982], [4.679, 3.568, 7.994], [0.535, 7.675, 8.339], [0.061, 2.708, 6.53], [8.312, 3.066, 11.632], [7.195, 4.681, 6.032], [7.486, 8.92, 6.619], [1.434, 8.998, 8.583], [0.747, 5.16, 5.52], [7.808, 7.742, 13.759], [3.81, 9.864, 6.159], [0.082, 7.083, 9.789], [7.505, 0.608, 11.168], [5.863, 4.938, 15.276], [5.814, 2.356, 12.169], [7.202, 4.192, 7.57], [10.064, 4.243, 6.181], [7.629, 5.559, 12.276], [3.507, 6.568, 11.655], [5.148, 2.332, 8.922], [7.341, 6.294, 5.971], [0.371, 0.977, 8.786], [5.049, 9.919, 15.942], [2.55, 10.256, 10.346], [2.702, 7.331, 5.647], [9.688, 4.899, 7.632], [8.979, 2.593, 8.606], [5.714, 4.137, 5.554], [10.198, 7.295, 12.419], [1.946, 6.188, 11.456], [8.195, 4.945, 9.823], [9.943, 1.676, 7.654], [3.462, 8.222, 12.018], [5.21, 1.019, 7.935], [4.938, 8.732, 10.009], [9.966, 0.898, 23.638], [1.097, 0.664, 18.06], [7.991, 4.901, 17.701], [1.216, 3.291, 21.622], [2.969, 4.708, 22.104], [1.216, 2.045, 23.21], [8.222, 7.29, 23.214], [2.896, 7.625, 16.921], [6.468, 4.709, 22.103], [8.207, 3.792, 19.384], [9.89, 7.137, 19.26], [8.318, 8.602, 19.503], [6.692, 2.072, 16.018], [0.195, 2.953, 14.575], [2.777, 9.73, 19.974], [8.228, 8.539, 21.631], [3.836, 5.87, 16.625], [1.218, 5.818, 21.823], [9.969, 9.954, 22.116], [1.22, 8.54, 21.63], [1.064, 5.43, 19.062], [10.128, 9.659, 20.011], [9.972, 8.586, 23.593], [2.968, 8.588, 23.586], [8.218, 2.043, 23.208], [2.966, 3.341, 23.579], [1.334, 3.506, 18.567], [8.402, 8.98, 15.486], [9.967, 3.339, 23.584], [4.717, 0.57, 21.82], [1.81, 9.248, 16.16], [8.584, 8.8, 17.551], [9.764, 7.476, 15.659], [4.632, 7.624, 18.247], [5.992, 6.111, 17.454], [3.634, 5.128, 14.744], [4.719, 5.822, 21.815], [9.469, 4.712, 14.382], [6.465, 3.339, 23.574], [3.021, 4.915, 19.94], [2.966, 9.956, 22.113], [4.687, 9.315, 19.257], [2.972, 6.145, 23.632], [8.376, 1.986, 18.83], [8.22, 0.566, 21.824], [9.651, 0.054, 15.937], [1.647, 1.5, 15.246], [9.95, 4.605, 20.009], [2.967, 0.9, 23.635], [4.357, 8.444, 15.625], [1.215, 0.568, 21.825], [4.715, 3.296, 21.62], [6.467, 9.957, 22.112], [6.536, 9.694, 19.935], [6.469, 6.146, 23.631], [7.188, 7.035, 18.852], [8.223, 3.291, 21.622], [8.22, 5.819, 21.82], [9.063, 6.657, 17.445], [4.48, 3.649, 19.505], [4.716, 2.046, 23.204], [4.721, 7.292, 23.21], [9.968, 6.144, 23.636], [9.969, 4.706, 22.108], [1.915, 7.49, 18.742], [1.219, 7.291, 23.215], [7.286, 6.944, 16.174], [6.47, 8.588, 23.584], [9.957, 2.747, 16.277], [4.719, 8.544, 21.628], [6.465, 0.899, 23.633], [1.566, 1.856, 19.464], [4.726, 10.252, 17.516], [2.73, 9.03, 14.188], [4.042, 3.15, 15.328], [3.246, 1.783, 14.569], [0.479, 6.023, 14.924], [3.519, 1.949, 19.445], [10.206, 1.584, 13.209], [1.172, 8.742, 19.784], [0.466, 5.756, 17.189], [9.327, 9.562, 13.413], [8.424, 1.554, 16.836], [6.618, 9.846, 15.629], [5.62, 3.35, 16.103], [6.371, 4.349, 20.036], [7.568, 5.684, 14.317], [2.342, 6.961, 14.856], [4.556, 0.106, 11.856], [1.758, 4.339, 14.528], [0.902, 0.284, 16.369], [5.324, 4.054, 17.729]]}, "structure_after_r2SCAN": {"cell_angstrom": [10.5, 10.5, 29.0], "elements": "O O O Si O O Si O O Si Si Si O O Si Si O Si O Si O Si Si Si O O Si O Si O O O Si Si O O Si O O Si O O Si O O O O O O O O O O Si O Si Si O O Si O O O O O O O O Si O O O O O O O Hf Hf Hf Hf Hf Hf O Hf O Hf O O O O Hf O Hf O O O Hf O O Hf O O O O O O Hf Hf O O O O Hf Hf O O O O O O O O O O Hf O O O O O Hf Hf Hf Hf O Hf O Hf O O O O O Hf O In O Al In O O Al O O In O Al O In O O O Al O", "tags": "10010000100000111011110111110010001010000100001011110011000110000111010121122221211111121222112222112211111121212121211121222121221122221212122111111111111111111111", "positions_angstrom": [[3.218, 2.238, 12.754], [1.394, 6.51, 7.619], [8.62, 4.161, 5.362], [0.366, 6.371, 11.197], [8.257, 10.079, 8.901], [5.277, 7.773, 5.833], [3.845, 8.242, 6.401], [9.301, 0.424, 6.8], [4.304, 6.279, 10.213], [4.896, 7.31, 9.112], [1.675, 0.043, 8.987], [8.517, 4.153, 8.49], [9.757, 8.275, 7.533], [2.667, 0.768, 7.95], [8.522, 10.074, 10.5], [7.066, 2.161, 11.174], [4.139, 0.376, 14.691], [6.628, 7.547, 6.687], [4.13, 5.834, 12.888], [4.338, 1.755, 11.736], [4.09, 2.156, 10.164], [8.847, 8.202, 12.542], [4.367, 3.67, 6.404], [3.863, 9.49, 10.932], [10.041, 10.41, 11.043], [10.17, 4.931, 11.401], [8.545, 4.668, 11.362], [1.411, 10.039, 12.966], [2.022, 5.938, 6.236], [6.277, 7.185, 8.254], [8.21, 8.587, 11.112], [3.202, 4.806, 6.27], [3.911, 0.792, 6.94], [8.727, 9.536, 7.451], [6.565, 2.549, 9.666], [3.847, 7.892, 8.005], [10.473, 0.137, 12.634], [3.892, 2.138, 5.982], [4.679, 3.568, 7.994], [0.535, 7.675, 8.339], [0.061, 2.708, 6.53], [8.288, 3.092, 11.631], [7.195, 4.681, 6.032], [7.486, 8.92, 6.619], [1.434, 8.998, 8.583], [0.747, 5.16, 5.52], [7.837, 7.772, 13.711], [3.81, 9.864, 6.159], [0.078, 7.072, 9.776], [7.515, 0.619, 11.181], [5.846, 5.088, 15.229], [5.797, 2.361, 12.156], [7.202, 4.192, 7.57], [10.064, 4.243, 6.181], [7.625, 5.6, 12.245], [3.5, 6.578, 11.631], [5.148, 2.332, 8.922], [7.341, 6.294, 5.971], [0.371, 0.977, 8.786], [5.085, 10.038, 15.74], [2.552, 10.261, 10.337], [2.702, 7.331, 5.647], [9.688, 4.899, 7.632], [8.979, 2.593, 8.606], [5.714, 4.137, 5.554], [10.216, 7.312, 12.386], [1.946, 6.187, 11.436], [8.185, 4.956, 9.81], [9.943, 1.676, 7.654], [3.449, 8.233, 11.984], [5.21, 1.019, 7.935], [4.947, 8.736, 9.997], [9.925, 1.061, 23.469], [1.072, 0.686, 17.844], [7.935, 5.069, 17.615], [1.176, 3.454, 21.453], [2.928, 4.872, 21.934], [1.175, 2.209, 23.041], [8.181, 7.454, 23.044], [2.971, 7.766, 16.881], [6.427, 4.873, 21.934], [8.148, 3.888, 19.242], [9.95, 7.547, 19.172], [8.251, 8.941, 19.343], [6.807, 2.277, 15.728], [0.203, 3.044, 14.458], [2.654, 9.946, 19.786], [8.187, 8.703, 21.462], [3.872, 5.993, 16.638], [1.177, 5.982, 21.654], [9.928, 10.118, 21.947], [1.179, 8.704, 21.461], [1.135, 5.288, 18.921], [10.095, 9.948, 19.866], [9.931, 8.75, 23.424], [2.927, 8.752, 23.417], [8.177, 2.207, 23.039], [2.925, 3.504, 23.409], [1.405, 3.379, 18.581], [8.408, 9.075, 15.354], [9.926, 3.503, 23.414], [4.676, 0.734, 21.65], [1.878, 9.341, 16.033], [8.52, 9.03, 17.412], [9.784, 7.579, 15.676], [4.681, 7.924, 18.163], [6.025, 6.245, 17.428], [3.64, 5.23, 14.734], [4.678, 5.986, 21.646], [9.489, 4.816, 14.296], [6.424, 3.503, 23.405], [3.073, 4.982, 19.776], [2.925, 10.12, 21.943], [4.618, 9.676, 19.08], [2.932, 6.309, 23.462], [8.209, 2.096, 18.634], [8.179, 0.73, 21.655], [9.685, 0.139, 15.746], [1.661, 1.602, 15.123], [9.894, 4.794, 19.805], [2.926, 1.064, 23.465], [4.427, 8.542, 15.482], [1.174, 0.732, 21.656], [4.674, 3.46, 21.451], [6.426, 10.121, 21.943], [6.47, 9.955, 19.78], [6.428, 6.31, 23.462], [7.273, 7.231, 18.791], [8.182, 3.454, 21.453], [8.179, 5.983, 21.65], [9.055, 6.821, 17.456], [4.475, 3.661, 19.336], [4.675, 2.209, 23.035], [4.68, 7.456, 23.041], [9.927, 6.308, 23.467], [9.928, 4.869, 21.939], [1.932, 7.523, 18.619], [1.178, 7.455, 23.045], [7.282, 7.084, 16.14], [6.429, 8.752, 23.414], [9.975, 2.851, 16.162], [4.678, 8.708, 21.458], [6.424, 1.063, 23.463], [1.68, 1.606, 19.346], [4.752, 10.468, 17.287], [2.776, 9.066, 14.083], [4.07, 3.238, 15.226], [3.255, 1.883, 14.464], [0.484, 6.091, 14.959], [3.66, 1.87, 19.251], [10.212, 1.635, 13.122], [0.934, 8.68, 19.596], [0.365, 5.737, 17.163], [9.336, 9.592, 13.334], [8.443, 1.627, 16.647], [6.657, 10.013, 15.432], [5.658, 3.458, 15.97], [6.323, 4.512, 19.864], [7.581, 5.738, 14.287], [2.358, 7.022, 14.845], [4.55, 0.122, 11.831], [1.774, 4.416, 14.508], [0.922, 0.341, 16.158], [5.346, 4.096, 17.6]]}, "run_times": ["melt and quench of 2 cells with the learned potential PET-MAD, 64 runs (164 atoms): 1,983 to 5,738 s each on 4 vCPUs (AMD EPYC, Intel Xeon).", "r²SCAN relaxation, 128 runs (164 atoms): 97 to 1,461 s each on 16 vCPUs (AMD EPYC, Intel Xeon).", "HSE06 single point, 4 runs (164 atoms): 412 to 609 s each on 16 vCPUs (AMD EPYC)."]}